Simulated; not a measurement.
{"formula": "LaY2Mg3", "space_group": "P4/mmm", "property": "relaxed structure and formation energy", "method": {"name": "r²SCAN", "program": "dft", "known_error": "On alloys and other crystals with few anions or none in our tests, it missed measured formation enthalpies by 0.05 eV per atom and volumes by 1.5% on average. Its competing phases and elements may have used any of our builds. Put on one zero, their energies agreed within 0.13 meV per atom in nine of ten, but about one magnetic run in fifty ended in another state."}, "notes": ["A learned potential took the relaxation's first steps, and DFT finished it. No distortion of lower symmetry was looked for, except any that an order of spins or orbitals brings, so the crystal may be unstable against one.", "The hull is built from a list of measured and predicted phases of these elements, in the same method. Most of those were relaxed by a learned potential and then loosely by DFT, which in a few left the potential's cell as it was.", "In our tests the cohesive energies of 22 transition metals missed by 0.4 eV per atom on average, and a compound carries its elements' errors in proportion.", "The states at the Fermi level are averaged over about 0.1 eV.", "A label such as Mg1 counts that element's sites, in the structure's order.", "The formation energy is relative to double hcp La, hcp Y (ferromagnetic in r²SCAN, unlike the real metal; the moments lower that metal by about 40 meV per Y atom) and hcp Mg.", "Our list of phases has no other structure of this formula, so none was compared."], "caution": "Some of these results are doubtful; see the notes after them.", "structure": {"cell": {"a": 3.822, "c": 11.899}, "sites": [["La", "1a", 0, 0, 0], ["Y", "2g", 0, 0, 0.3395], ["Mg", "1d", 0.5, 0.5, 0.5], ["Mg", "2h", 0.5, 0.5, 0.1813]], "relaxed_in": "r²SCAN", "before_relaxation": {"source": "a calculated one from the Alexandria database", "space_group": "P4/mmm", "cell": {"a": 3.843, "c": 11.638}, "sites": [["La", "1a", 0, 0, 0], ["Y", "2g", 0, 0, 0.339], ["Mg", "1d", 0.5, 0.5, 0.5], ["Mg", "2h", 0.5, 0.5, 0.1804]]}}, "values": {"formation_energy_eV_per_atom": -0.108, "energy_above_hull_meV_per_atom": 9, "cohesive_energy_eV_per_atom": 2.99, "band_gap_eV": 0.0, "states_at_fermi_level_per_eV_per_atom": 1.27, "unenhanced_sommerfeld_coefficient_mJ_per_K2_per_mol_of_atoms": 2.99, "density_g_per_cm3": 3.72, "volume_Å3_per_atom": 28.97, "magnetic_order": "ferrimagnetic", "kind_of_order_is_decided_in_this_method": false, "net_moment_μB_per_formula_unit": 0.06, "dimensions_of_bonding": 3, "is_polar": false, "nearest_neighbours_Å": {"Y–Mg": 3.29, "La–Mg": 3.46}, "neighbours": {"La": "8 Mg at 3.46 Å and 4 La at 3.82 Å", "Y": "8 Mg (4 at 3.29 and 4 at 3.31 Å) and 5 Y at 3.82 Å", "Mg1": "8 Y at 3.31 Å", "Mg2": "4 Y at 3.29 Å and 4 La at 3.46 Å"}, "shortest_distances_of_other_pairs_Å": {"Mg–Mg": 3.79}, "lowest_mixture_of_other_formulas": [{"formula": "YMg", "space_group": "Pm-3m", "share_of_atoms": 0.667, "formation_energy_eV_per_atom": -0.112, "structure_is_from": "the Materials Project"}, {"formula": "LaMg", "space_group": "Pm-3m", "share_of_atoms": 0.333, "formation_energy_eV_per_atom": -0.125, "structure_is_from": "the Materials Project"}], "energy_above_that_mixture_meV_per_atom": 9}, "notes_on_the_results": {"notes": ["The relaxed crystal is itself among the listed phases, one from Alexandria.", "The magnetic order is undecided, since the lowest states are too close to rank with confidence. DFT often gives a metal weak moments that the real one lacks, so this one's may not be real."]}, "run_times": {"relaxation_and_ground_state": ["The learned potential PET-MAD, first guess at the structure, which DFT may not use (6 atoms): 9 s on 4 vCPUs (AMD EPYC).", "r²SCAN single point, 6 runs (6 atoms): from 7 s (243 k-points, light settings) to 33 s (486 k-points, spin-polarised) on 4 vCPUs (AMD EPYC), summing to 92 s.", "r²SCAN relaxation, 3 runs (6 atoms): from 11 s (486 k-points, 5 steps) to 30 s (256 k-points, spin-polarised, 6 steps) on 16 vCPUs (AMD EPYC), summing to 68 s.", "r²SCAN single point with band energies (6 atoms, 486 k-points, bands at 126 k-points, spin-polarised): 12 s on 16 vCPUs (AMD EPYC).", "Together these used 28 vCPU-minutes."]}}